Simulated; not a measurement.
{"formula": "FeSnSbO6", "space_group": "P-31c", "property": "orbital make-up of the electronic states", "method": {"name": "r²SCAN+U (U = 2.5 eV on Fe), with Löwdin's projections of the states", "program": "our DFT code", "known_error": "In our tests on eleven compounds of Cr to Ni, VASP's U, which acts on other orbitals than our DFT code's, gave the d states 1 to 9 points more of the valence edge, in one made the lowest empty state another band's, and moved the d states' centre up by up to 0.4 eV and the anion's p down by up to 0.6 in the five where those were compared, while another choice of orbitals often changes a share by 10 to 60% of itself."}, "notes": ["Our DFT code projects the states on free atoms' orbitals, made orthogonal by Löwdin's method, and our own script averages over energy, so counts and shares are approximate.", "A shell's centre is the mean energy of the middle 80% of its filled states, over all its element's atoms, and its marks are the means around their 10% and 90% points. Its count includes its share of the bonds, so a formally empty shell has one too.", "What a shell has below the lowest energy that is counted, as in the 2s bands of N, O and F, is left out, so its count can be short.", "Energies are from the valence-band top, and states are counted down to −12 eV, or −17 for Sn 5s and Sb 5s. A shell may have gaps between its marks, so its centre is a mean and needn't be a level. Weight in a distant band can pull a mark far out, and the centre too.", "The U lowers the filled states of the shell that it acts on and raises the empty ones, so these figures depend on its size.", "The shares of the highest filled and the lowest empty state are means over any states that are degenerate with them. Those within 0.3 eV can differ, since a flatter band nearby can outweigh that state.", "The rest of the states lies in shells that aren't named, such as most elements' outer s, or in no orbital, as between the atoms. Most metals' empty p shells aren't projected on, so their neighbours' counts and shares take in part of that weight.", "These states are calculated without spin–orbit coupling, which would split Sb 5p and Sn 5p.", "The remaining notes are on the crystal's structure and ground state.", "In our tests on oxides, the gap in r²SCAN with a U missed measured ones by 0.5 eV on average, and was about as often too wide as too narrow.", "r²SCAN+U can choose the wrong magnetic order, or give one to a crystal that really has none."], "structure": {"cell": {"a": 5.193, "c": 8.752}, "sites": [["Fe", "2b", 0, 0, 0], ["Sn", "2c", "1/3", "2/3", 0.25], ["Sb", "2d", "2/3", "1/3", 0.25], ["O", "12i", 0.0108, 0.3428, 0.6274]], "relaxed_in": "r²SCAN+U (U = 2.5 eV on Fe)", "starting_structure": "a calculated one from the Alexandria database"}, "values": {"filled_shells": {"Fe 3d": {"electrons_per_atom": 5.6, "centre_eV": -5.97, "lower_mark_eV": -7.2, "upper_mark_eV": -2.1}, "Sn 5s": {"electrons_per_atom": 0.6, "centre_eV": -6.4, "lower_mark_eV": -7.7, "upper_mark_eV": -4.7}, "Sn 5p": {"electrons_per_atom": 0.9, "centre_eV": -3.85, "lower_mark_eV": -5.7, "upper_mark_eV": -2.1}, "Sb 5s": {"electrons_per_atom": 0.7, "centre_eV": -8.02, "lower_mark_eV": -8.3, "upper_mark_eV": -5.8}, "Sb 5p": {"electrons_per_atom": 1.0, "centre_eV": -4.49, "lower_mark_eV": -6.1, "upper_mark_eV": -2.6}, "O 2p": {"electrons_per_atom": 5.1, "centre_eV": -2.48, "lower_mark_eV": -5.9, "upper_mark_eV": -0.5}}, "shares_within_0.3_eV_of_the_valence_band_top_percent": {"O 2p": 96, "Fe 3d": 2, "the rest": 1}, "shares_within_0.3_eV_of_the_conduction_band_bottom_percent": {"Fe 3d": 90, "O 2p": 7, "Sb 5s": 1, "Sn 5s": 1, "the rest": 1}, "shares_of_the_highest_filled_state_percent": {"O 2p": 97, "Fe 3d": 1, "the rest": 1}, "shares_of_the_lowest_empty_state_percent": {"Fe 3d": 90, "O 2p": 5, "Sb 5s": 2, "Sn 5s": 1, "the rest": 1}}, "ground_state": {"method": "r²SCAN+U", "program": "our DFT code", "energy_above_hull_meV_per_atom": 122, "magnetic_order": "antiferromagnetic"}, "notes_on_the_results": {"notes": ["The remaining notes are on the crystal's structure and ground state.", "The crystal lies 122 meV per atom above another structure of this formula, one built by analogy with a form of CrSnSbO₆, in space group P4_2nm."]}, "run_times": {"this_property": ["Our DFT code, r²SCAN+U single point with density of states (18 atoms, 108 k-points, 1,183-point k-mesh for the density of states, spin-polarised): 99 s on 16 vCPUs (Intel Xeon)."]}}